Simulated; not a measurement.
{"material": "amorphous Sn₆₉In₁₉Ga₁₂ oxide", "nominal_atomic_percent": {"Ga": 4.22, "In": 6.68, "O": 64.85, "Sn": 24.25}, "how_its_cells_were_made": "The learned potential PET-MAD-S 1.6 cooled 6 melts of about 100 atoms (starting temperature 3300 to 3800 K) at 73 to 240 K/ps, with its pressure corrected to DFT's, to 45% of their starting temperature, and then to 300 K in a few ps. VASP, in r²SCAN+rVV10 without spin, then relaxed each glass's atoms and volume at 0 K. Springs kept the hot anions from pairing. So fast a quench leaves more disorder than a real glass has, and the composition may really crystallise or unmix.", "cell": "Number 1 of 6. One cell's values scatter about the glass's.", "atoms_in_the_cell": {"Ga": 4, "In": 6, "O": 63, "Sn": 24}, "structure": {"method": "A learned potential's quench, last relaxed in r²SCAN+rVV10 by our DFT code.", "cubic_cell_side_angstrom": 10.706, "positions_angstrom": {"Ga": [[9.92, 9.63, 8.13], [0.03, 3.43, 4.59], [0.92, 10.42, 0.13], [0.42, 1.97, 7.13]], "In": [[2.76, 1.21, 5.28], [8.06, 4.76, 5.17], [5.03, 10.05, 3.6], [5.15, 3.31, 4.21], [8.22, 1.42, 6.36], [5.21, 6.78, 4.53]], "O": [[4.48, 2.21, 5.8], [5.12, 9.17, 8.28], [3.8, 7.98, 3.47], [0.86, 0.53, 5.89], [1.16, 4.6, 3.55], [9.26, 4.9, 9.98], [0.85, 8.6, 4.4], [8.95, 4.13, 3.25], [6.31, 8.89, 4.65], [0.37, 2.77, 8.96], [9.09, 8.35, 0.22], [9.76, 2.74, 6.15], [1.6, 3.13, 5.89], [5.81, 4.36, 10.56], [1.4, 9.16, 1.4], [6.53, 5.43, 3.81], [6.49, 0.82, 7.25], [10.13, 5.11, 5.33], [10.03, 1.85, 3.61], [6.79, 6.63, 9.18], [10.14, 0.62, 0.57], [10.41, 7.94, 7.44], [6.3, 3.12, 2.4], [0.49, 6.7, 10.14], [8.09, 2.74, 8.59], [6.54, 9.33, 10.62], [8.96, 10.4, 5.18], [8.99, 7.41, 4.97], [0.46, 4.21, 0.9], [3.19, 3.47, 8.09], [5.72, 3.89, 8.07], [3.04, 0.85, 7.6], [1.31, 5.58, 7.95], [4.31, 4.9, 5.43], [5.13, 6.89, 1.06], [3.64, 10.08, 5.16], [3.03, 8.36, 10.02], [2.36, 8.85, 7.44], [8.66, 2.83, 0.93], [0.57, 9.4, 9.36], [4.09, 4.83, 2.73], [3.85, 6.16, 8.31], [4.39, 1.37, 3.35], [2.62, 4.98, 10.5], [9.98, 6.5, 2.45], [7.28, 2.74, 4.89], [4.98, 0.83, 9.4], [7.33, 8.52, 2.17], [1.93, 6.68, 1.82], [8.44, 5.29, 7.29], [6.7, 6.91, 6.37], [2.91, 2.83, 1.24], [4.23, 7.55, 6.12], [4.17, 9.95, 1.66], [9.71, 9.53, 2.7], [7.6, 5.78, 1.2], [2.51, 0.51, 10.54], [7.95, 0.53, 10.13], [1.78, 0.68, 3.28], [8.11, 9.09, 7.98], [1.88, 6.48, 5.51], [9.81, 0.74, 8.01], [7.48, 0.42, 2.62]], "Sn": [[8.32, 10.1, 1.08], [4.21, 4.56, 9.42], [3.15, 1.01, 1.79], [8.57, 7.28, 6.99], [5.33, 7.3, 7.73], [0.27, 6.53, 4.28], [0.11, 7.71, 1.13], [2.27, 4.61, 1.86], [3.39, 10.14, 8.94], [4.77, 2.02, 7.72], [0.69, 4.66, 9.64], [2.67, 4.82, 6.52], [7.01, 7.5, 0.39], [9.36, 1.95, 9.88], [9.31, 4.73, 1.38], [5.84, 4.97, 1.8], [8.09, 2.3, 2.91], [3.39, 8.06, 1.42], [7.47, 4.58, 8.95], [6.64, 10.37, 8.9], [2.62, 8.43, 5.4], [0.05, 10.68, 4.09], [1.49, 7.57, 8.65], [8.14, 8.97, 3.97]]}}, "density": {"method": "The volume that VASP's r²SCAN+rVV10 gave after the learned potential's quench.", "known_error": "It was 4% from the measured density (root mean square) in 45 oxide glasses and dense films.", "g_per_cm3": 6.53}, "thermal_conductivity": {"method": "Calculated by the harmonic theory of Allen and Feldman, in r²SCAN+rVV10 without spin, by our plane-wave PAW DFT code. That relaxed the cell's atoms again at its volume, to 0.003 eV/Å, and found its force constants by perturbation theory, at 500 eV and Γ. They were interpolated to 4×4×4 wavevectors, with the long-ranged forces of the Born charges. A mode's diffusivity sums its couplings to the others by the heat flux, and we gave that sum's delta function a Gaussian's standard deviation of 1.1 meV, which is four spacings of the lower half of the modes. The modes have Bose–Einstein statistics, and the structure is frozen at every temperature. Anharmonicity, the long free paths of sound waves, any electrons' heat and a film's interfaces are left out.", "known_error": "It usually reads low, and it failed its check on films. For about 55 bulk oxide glasses at room temperature, it gave a median 0.8 of the measured value, and 0.65 to 1.1 for eight in ten. About a quarter of those were measured as diffusivities, which we multiplied by our own heat capacities. For 19 oxide and nitride films the median was 0.8 too, but that range was 0.5 to 1.6, and it predicted the changes between one laboratory's films no better than assuming none. In–Zn and In–Ga–Zn oxides read 0.45 to 0.75, and no oxide of Hf or Zr could be checked. Other temperatures are nearly unchecked, and the cold values can be much lower still, as Si₃N₄'s was at 100 K.", "at_300_k_w_per_m_k": 0.765, "along_x_y_and_z_at_300_k_w_per_m_k": [0.761, 0.799, 0.735], "by_temperature_w_per_m_k": {"100 K": 0.408, "150 K": 0.548, "200 K": 0.647, "250 K": 0.716, "300 K": 0.765, "400 K": 0.825, "500 K": 0.858, "600 K": 0.878}}, "dielectric_response": {"method": "Perturbation theory in r²SCAN+rVV10 by our DFT code, on a shifted 2×2×2 mesh, with the ions' part from the harmonic modes at Γ. One soft mode can dominate that part in a cell.", "known_error": "These weren't themselves checked against measurements. In 356 oxide cells both constants were a median 2% above those of a method in VASP, whose static constant erred by about 25% against measured oxides. That one was 1.6 to 1.8 times too high for five of nine films with much La or Zr, and only 0.4 to 0.6 of the four highest measured constants, those of Nb₂O₅, SrTa₂O₆, LaLuO₃ and a bismuth borate.", "electronic_dielectric_constant": 4.32, "static_dielectric_constant": 15.1, "mean_born_charges_e": {"Ga": 3.04, "In": 3.37, "O": -2.08, "Sn": 4.12}}, "notes_on_the_results": {"remarks": ["1 of the 6 melts showed Bragg peaks at first, and ended amorphous only when cooled again, faster."]}, "run_times": ["r²SCAN+rVV10 relaxation, perturbation theory with a field and Allen–Feldman sums in our DFT code (97 atoms): 690 s on 16 vCPUs (AMD EPYC)."]}